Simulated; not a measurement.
{"formula": "GaN", "space_group": "P6_3mc", "property": "Pockels effect", "method": {"name": "r²SCAN perturbation theory for χ⁽²⁾, the Raman tensors, the Born charges and the vibrations at Γ, in a clamped cell at 0 K and at low optical frequency", "program": "The DFT code, with our own scripts for combining those by Veithen, Gonze and Ghosez's formula", "known_error": "In our tests on ten bulk crystals with gaps over 1.5 eV in r²SCAN, a main entry was typically 16% from the measured one and 0.6 to 1.3 times it, but three or four times off against films of AlN and GaN, and other entries were rougher."}, "notes": ["r is in Voigt's notation, with x along a and z along c. Symmetry gives the entries that aren't listed, and all change sign in the inverted crystal.", "Each largest value is over all polarisations of the light and directions of the field. The field's sense, which isn't given, is the one that makes r positive, and its parts' signs follow that.", "A field E changes the refractive index n by −n³rE/2.", "The remaining notes are on the crystal's structure and ground state.", "The gap in r²SCAN is typically 20 to 30% too narrow, by our tests."], "structure": {"cell": {"a": 3.183, "c": 5.183}, "sites": [["Ga", "2b", "1/3", "2/3", 0], ["N", "2b", "1/3", "2/3", 0.3769]], "relaxed_in": "r²SCAN", "starting_structure": "a calculated one from the Materials Project"}, "values": {"largest_r_pm_per_V": 0.56, "largest_n3r_pm_per_V": 7.31, "largest_n3r_over_the_permittivity_along_the_field_pm_per_V": 0.69, "of_the_largest_r": {"light_polarised": "along c", "field": "along c", "electrons_part_pm_per_V": -0.46, "ions_part_pm_per_V": 1.03, "clamped_permittivity_along_the_field": 10.6, "vibrations_that_give_most": [{"frequency_cm-1": 530, "part_pm_per_V": 1.03, "kinetic_energy": "83% on N and 17% on Ga"}]}, "r_pm_per_V": {"r33": 0.56, "r13": -0.31, "r51": -0.04}, "electrons_parts_pm_per_V": {"r33": -0.46, "r13": 0.32, "r51": 0.31}, "ions_parts_pm_per_V": {"r33": 1.03, "r13": -0.63, "r51": -0.35}, "refractive_indices_for_light_polarised": {"across c": 2.317, "along c": 2.352}}, "measured": ["Measured: refractive index 2.3 (wurtzite, in the basal plane, 298 K, average between LO phonon and gap (n infinity)).", "Measured: refractive index 2.4 (wurtzite, along c, 298 K, average between LO phonon and gap (n infinity)).", "Measured: refractive index 2.44 (at 589 nm, in the basal plane).", "Measured: refractive index 2.4 (at 589 nm, along c)."], "ground_state": {"method": "r²SCAN", "program": "dft", "energy_above_hull_meV_per_atom": 0, "magnetic_order": "none"}, "notes_on_the_results": {"notes": ["The electrons' response keeps r²SCAN's own gap, which is about 2.4 eV on its k-mesh, though a mesh can miss the band edges. The cell is clamped, as above its acoustic resonances, so the part that a piezoelectric strain adds is left out.", "The product n³r is largest for about the same light and field as r.", "The ratio of n³r to the clamped permittivity along the field is largest for about the same light and field as r."]}, "run_times": {"this_property": ["r²SCAN DFPT Raman tensors and χ⁽²⁾ with their ground state (4 atoms, 245 k-points, 1,152-point k-mesh for the field's response in a reduced basis): 4.7 min on 16 vCPUs (Intel Xeon).", "r²SCAN DFPT Γ-point phonons, permittivity and Born charges with their ground state (4 atoms, 486 k-points, 600-point k-mesh for the field's response in a reduced basis): 75 s on 4 vCPUs (Intel Xeon).", "Together these used 79 vCPU-minutes."]}}